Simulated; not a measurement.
{"formula": "BaSm2PtO5", "space_group": "P4/mbm", "property": "point defect", "of": {"defect": "Ba on Pt's site"}, "method": {"name": "r²SCAN supercell at one k-point, searched from several starting structures in PBEsol, relaxed in VASP, given its energies by single points in our DFT code, corrected for its size, and set against HSE06's band edges", "program": "VASP 6.6.1 for the supercells' structures, with our DFT code for their energies, our DFT code for the band edges and the permittivity, and pydefect 0.10.1 for the correction", "known_error": "This sort of defect wasn't checked systematically, but donors' levels deeper than 0.1 eV were 0.4 eV from measured ones on average, and anion vacancies' 0.6 eV; formation energies were 0.5 eV off for Schottky and Frenkel pairs, nearly all in halides, and a like calculation of neutral oxygen vacancies was 0.8 eV off. All those tests but the oxygen vacancies' had VASP's energies for the supercells, and not our DFT code's. The cells weren't relaxed again in our DFT code, which would usually change the energies only slightly."}, "notes": ["Charges from +2 to −2 were calculated, in a supercell of 72 atoms whose images lie 11.1 Å apart. There, at one mean-value k-point, away from Γ, VASP relaxed 13 defect structures with PBEsol, and then, with r²SCAN, the best at each charge that the defect held. A relaxation stops, often at its first step in the second functional, once it is predicted to gain under 4 meV more in the first or 8 meV in the second, and that gain is counted. One that runs out of steps may have up to 50 meV left. The size correction (after Kumagai and Oba) uses a static permittivity of 23 to 24 by axis.", "An electron that might trap itself beside it wasn't sought. Only the nearest neighbours are listed, so longer bonds may be left out. In such a compound of Pt, HSE06's gap may be too wide as well as too narrow, and the levels' depths err with it. The edges' error also passes into the formation energies of charged states, and of those with a shallow or localised carrier.", "The remaining notes are on the crystal's structure and ground state.", "Sm is calculated as trivalent, with its 4f electrons held in the core, so their moment and levels are left out. Its PAW file is pslibrary's, regenerated with an added f projector that was set by agreement with VASP.", "Sm's empty 4f level may really lie below the conduction band, and narrow the gap.", "The gap in r²SCAN is usually too narrow, unless a real 4f level lies inside it.", "With spin–orbit coupling a gap in r²SCAN is usually too narrow, so it needn't be nearer the real one than the gap without.", "The ground state's values with spin–orbit coupling are our DFT code's without it, plus the changes that VASP finds in r²SCAN, since our DFT code can't add it with our PAW files that hold 4f electrons in the core."], "caution": "Some of these results are doubtful; see the notes after them.", "values": {"host_band_gap_eV": 3.9, "stable_charges": [0], "transition_levels": [], "formation_energy_with_fermi_level_at_valence_band_top_eV": {"0": 3.12}, "formation_energy_with_fermi_level_in_mid_gap_eV": 3.12, "growth_for_these_energies": {"favours_the_defect": "most", "chemical_potentials_from_elements_at_0_K_eV": {"Ba": -3.84, "Pt": -0.17}, "in_equilibrium_with": ["solid Ba₂PtO₃ (structure by analogy)", "solid BaSm₂O₄ from the Materials Project"]}, "opposite_growth": {"chemical_potentials_from_elements_at_0_K_eV": {"Ba": -4.95, "Pt": 0.0}, "in_equilibrium_with": ["elemental Pt", "solid Sm₂O₃ from the Materials Project", "solid Sm₂Pt₂O₇ from the Materials Project"], "adds_to_formation_energy_eV": 1.27}}, "structure": {"cell": {"a": 6.683, "c": 5.915}, "sites": [["Ba", "2a", 0, 0, 0], ["Sm", "4h", 0.1734, 0.6734, 0.5], ["Pt", "2d", 0, 0.5, 0], ["O", "2b", 0, 0, 0.5], ["O", "8k", 0.3603, 0.8603, 0.256]], "relaxed_in": "r²SCAN", "starting_structure": "a measured one from the Crystallography Open Database"}, "ground_state": {"method": "r²SCAN", "program": "our DFT code", "energy_above_hull_meV_per_atom": 0, "magnetic_order_without_4f_moments": "none"}, "notes_on_the_results": {"notes": ["Aligned by the mean electrostatic potential, HSE06's valence-band top lies 0.82 eV below r²SCAN's, and its conduction-band bottom 0.17 eV above r²SCAN's, whose gap is 2.91 eV with the supercell's settings. These values leave out spin–orbit coupling, which narrows the ground state's gap by 0.14 eV. The 4f electrons of Sm are held in the core, so any band edge, level or trapping that they would bring is left out. Unless it is said below, a deep level stays put while those edges move, so its depth changes by that edge's shift.", "The formation energies and levels are from single points in our DFT code with r²SCAN, at the same k-point, on the structures that VASP relaxed: the perfect cell's and the defect's at charges of +2 and 0, and also as the trapped hole distorts it. The elements' energies are our DFT code's too, as the chemical potentials are. The structures, the spins, the orbitals that decide which states count and the relaxation that follows a capture are VASP's. So are r²SCAN's own gap and band edges above, and the energy by which the perfect crystal traps a carrier, which therefore compares only roughly with the energies here. Our DFT code holds the 4f electrons of Sm in the core too, with an f projector that was set by agreement with VASP.", "At a charge of 0, it has 6 O at 2.40 to 2.89 Å, where Pt had 4 O at 2.01 Å, and lies 0.9 Å off the site. At a charge of +1 the defect has the localised hole. It is shared by two O, which close from 2.82 to 2.40 Å and hold 53% and 26% of its orbital.", "The following capture's numbers are only for information, and aren't settled, since the energy of one of its two charges isn't. At a charge of +1 the defect can capture an electron from the conduction-band bottom, which frees 3.72 eV. The atoms then move, by 5.1 amu^½ Å in mass-weighted distance, and give 1.10 eV to phonons, so the emission peaks at 2.62 eV. Of that relaxation, 0.28 eV is the correction for the cell's size, mostly for the ions' polarisation beyond it. The motion and its forces are only those within the cell. By the forces that set off that motion, the phonons' mean energy is 44 meV, and so the Huang–Rhys factor is 25. That makes the band 0.52 eV wide at half its height in the cold, and 0.62 eV at 300 K. The two states' parabolas cross 1.6 eV up, which is the classical barrier to capture without light. Any error in HSE06's gap passes into these energies.", "A hole traps itself beside it by 0.21 eV, and in the perfect crystal by 0.41 eV, both by VASP, so the defect hardly binds it, and the energy and levels at a charge of +1 aren't counted.", "These numbers aren't settled, and are only for information. With the Fermi level at the valence-band top, the formation energy came out at 3.94 eV at a charge of +2 and 2.94 eV at +1. A localised carrier's energy is from an orbital of the distorted cell without it, and moves with its band edge from r²SCAN to HSE06. Counted from the valence-band top, the runs put the level (+1/0) at 0.18 eV.", "O₂ is taken as no richer than at 1000 K and 1 bar, and all else is at 0 K. The supercell's shape and volume were held, and the strain around this Ba reaches its images, so the formation energies may be too high or too low.", "The remaining notes are on the crystal's structure and ground state.", "The ground state's band edges weren't searched for again with spin–orbit coupling, so its gap with that may be too wide."]}, "run_times": {"this_property": ["Our DFT code, r²SCAN single point (18 atoms, 36 k-points): 8 s on 4 vCPUs (AMD EPYC).", "Our DFT code, HSE06 single point with band energies (18 atoms, 36 k-points, bands at 3 k-points): 2.1 min on 16 vCPUs (AMD EPYC).", "Our DFT code, r²SCAN single point with band energies (18 atoms, 5×5×5 k-mesh, bands at 4 k-points): 15 s on 4 vCPUs (AMD EPYC).", "Our DFT code, r²SCAN DFPT Γ-point phonons, permittivity and Born charges with their ground state (18 atoms, 36 k-points, 128-point k-mesh for the field's response in a reduced basis): 4.1 min on 16 vCPUs (AMD EPYC).", "pydefect, finite-size charge corrections, 16 runs: 2 to 4 s each on 4 vCPUs, summing to 38 s.", "Our DFT code, r²SCAN single point, 4 runs (72 atoms, 1 k-point): from 16 s to 19 s (charged cell) on 16 vCPUs (Intel Xeon), summing to 67 s.", "Our DFT code, r²SCAN single point with band energies (18 atoms, 5×5×5 k-mesh, bands at 14 k-points): 32 s on 16 vCPUs (Intel Xeon).", "Its runs, timed or not, include those on the perfect crystal, and any on an element, but not those behind its hull of competing phases."]}}